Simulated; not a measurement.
{"material": "amorphous Hf₀.₈P₀.₂O₂.₁ on monolayer WSe₂", "family": "amorphous insulators on monolayer channels", "design": {"channel": "WSe2", "host": "Hf", "guest": "P", "share": 0.2, "nitrogen": 0}, "what": "one periodic stack of amorphous Hf₀.₈P₀.₂O₂.₁ and monolayer WSe₂, with two interfaces", "formula": "Hf32W12H8O88P8Se24", "method": "A stack is periodic, with one perfect trigonal prismatic sheet of 12 formula units between the two faces of a film of the insulator. The film was melted and quenched alone by the learned potential PET-MAD, with every mass set to 25 u, and four hydrogens on each face, which extra anions balance (two H₂O in an oxide). Restraints kept it within 21 Å, the anions apart, and each hydrogen on an anion near its face. That potential, with D3's dispersion, laid the sheet on the film and set the stack's height. Then r²SCAN+rVV10 relaxed its atoms for up to about eight steps at Γ, and r²SCAN at one other k-point lined up the sheet and the film's middle by the potentials at their atoms. The insulator's edges are medians over 6 cells of the glass alone, which PET-MAD quenched and r²SCAN relaxed. They are from PBE0 with 1/ε∞ of exact exchange, in one snapshot of PET-MAD's zero-point and 300 K vibrations. The sheet is cut from the 2H crystal, as r²SCAN+rVV10 relaxes that. Its edges are the free sheet's in HSE06, each moved as spin–orbit coupling moves r²SCAN's. The code is our DFT code, but for the crystal, the spin–orbit shifts and the glass's ε∞, which are VASP's.", "check_against_measurements": {"summary": "This method failed its check, against 20 barriers for holes by photoemission on MoS₂ and WS₂ of one or more layers. A change of insulator was 1.31 eV off (root mean square), where 0.5 was allowed and predicting no change gives 1.28. The values were 1.0 eV off, and the worst, one each of TiO₂ and ZnO, 2.5 eV. Three changes of channel on silica were 0.95 eV off, against 0.57. Six conduction edges by internal photoemission were from 0.4 eV too low to 1.4 eV too high. These figures are from before hydrogen was tethered to the anions in the melt. The channel's gap, which the barrier for electrons subtracts, is unchecked, as are the density, the permittivity and the bonds.", "properties": {}}, "caveats": ["The barriers rest on the dipoles of the film's faces, which the potential and the assumed amount of hydrogen set, and the standard errors leave that out. The potential feels no long-range field, and nothing keeps a film unpolarised. So a stack's barriers are for the film's middle, between faces whose own can differ by 2 eV. An insulator that is grown on a sheet may meet it quite differently, and its screening of the sheet's gap isn't included.", "A stack has a gap if r²SCAN gives it over 0.3 eV at its one k-point. The others are averaged in, and the mean is unsound if they are the majority.", "By our own rule, a cell is partly crystallised if its cations' strongest Bragg peak is over half a perfect crystal's. Glassy ones have 0.15 to 0.4 of it, and some lie between.", "The hybrid's gaps of these glasses can miss those of real films by about 2 eV either way. Silica's is 9.9 eV against a measured 8.9 (Afanas'ev and Stesmans, 2000).", "The quick quench leaves defects in some films, such as molecules of water, or silicon with under four anions."], "this_stack": {"electron_barrier_ev": 1.822, "hole_barrier_ev": 3.372, "r2scan_gap_at_one_k_point_ev": 2.311}, "mean_of_all_stacks": {"electron_barrier_ev": 1.611, "hole_barrier_ev": 3.583, "percent_with_a_gap": 100.0}, "partly_crystallised": false, "strongest_bragg_peak_of_the_cations": 0.299, "closest_pair_across_without_hydrogen": {"atoms": "Se–O", "angstrom": 2.99}, "hydrogens_on_no_anion": 0, "oxygens_with_two_or_more_hydrogens": 1, "quench_ps": 13.8, "structure_from_learned_potential": {"lattice_angstrom": [[11.424, 0.0, 0.0], [-5.712, 9.894, 0.0], [0.0, 0.0, 27.415]], "sites_fractional": [["W", 0.1575, 0.6763, 0.0583], ["Se", 0.824, 0.3433, 0.9976], ["Se", 0.8237, 0.3429, 0.1189], ["W", 0.3239, 0.009, 0.0583], ["Se", 0.9907, 0.6767, 0.9979], ["Se", 0.9907, 0.6761, 0.1193], ["W", 0.1567, 0.177, 0.0584], ["Se", 0.8244, 0.8432, 0.9977], ["Se", 0.8231, 0.8427, 0.1194], ["W", 0.3238, 0.5106, 0.0575], ["Se", 0.9902, 0.176, 0.9976], ["Se", 0.9903, 0.1765, 0.1191], ["W", 0.4905, 0.8426, 0.0582], ["Se", 0.1565, 0.5098, 0.9973], ["Se", 0.1575, 0.5095, 0.1188], ["W", 0.4905, 0.3435, 0.0579], ["Se", 0.156, 0.0087, 0.9988], ["Se", 0.1578, 0.0106, 0.119], ["W", 0.6572, 0.6768, 0.0581], ["Se", 0.3235, 0.3424, 0.9972], ["Se", 0.3239, 0.345, 0.1177], ["W", 0.8235, 0.0093, 0.0584], ["Se", 0.4913, 0.677, 0.997], ["Se", 0.4901, 0.6758, 0.1188], ["W", 0.6575, 0.176, 0.058], ["Se", 0.3239, 0.843, 0.9975], ["Se", 0.324, 0.843, 0.119], ["W", 0.8241, 0.51, 0.0584], ["Se", 0.49, 0.1756, 0.9975], ["Se", 0.4906, 0.1764, 0.1181], ["W", 0.9896, 0.8424, 0.0589], ["Se", 0.6578, 0.5099, 0.9976], ["Se", 0.6565, 0.5097, 0.1187], ["W", 0.9905, 0.343, 0.0582], ["Se", 0.6573, 0.0092, 0.9975], ["Se", 0.6567, 0.0095, 0.119], ["P", 0.7915, 0.1739, 0.3223], ["P", 0.3145, 0.5977, 0.5149], ["O", 0.3667, 0.7959, 0.7529], ["Hf", 0.5231, 0.2832, 0.6433], ["O", 0.3974, 0.9855, 0.8119], ["O", 0.2016, 0.8619, 0.6625], ["O", 0.9986, 0.129, 0.3823], ["P", 0.4454, 0.9468, 0.7661], ["O", 0.1108, 0.7474, 0.5521], ["Hf", 0.6183, 0.0522, 0.4253], ["O", 0.3405, 0.9508, 0.5174], ["Hf", 0.2413, 0.9335, 0.5886], ["O", 0.6491, 0.9982, 0.5855], ["Hf", 0.1254, 0.3186, 0.3409], ["O", 0.9114, 0.1587, 0.7231], ["Hf", 0.3129, 0.3172, 0.557], ["O", 0.3983, 0.7134, 0.549], ["O", 0.2299, 0.4406, 0.7175], ["O", 0.5422, 0.187, 0.4259], ["O", 0.8583, 0.858, 0.565], ["O", 0.6739, 0.7491, 0.3563], ["O", 0.5982, 0.514, 0.2808], ["O", 0.3378, 0.2106, 0.4117], ["Hf", 0.1616, 0.7942, 0.4767], ["Hf", 0.6373, 0.3507, 0.2978], ["O", 0.3602, 0.5175, 0.8044], ["O", 0.3617, 0.2401, 0.2109], ["O", 0.216, 0.6288, 0.6746], ["O", 0.8944, 0.6617, 0.6211], ["O", 0.1295, 0.5106, 0.3472], ["O", 0.9519, 0.6678, 0.4769], ["Hf", 0.2387, 0.0482, 0.6935], ["O", 0.0775, 0.9581, 0.6128], ["O", 0.4297, 0.3125, 0.4995], ["O", 0.6325, 0.7009, 0.5954], ["P", 0.694, 0.1208, 0.6194], ["O", 0.7902, 0.737, 0.4404], ["O", 0.4835, 0.9792, 0.3725], ["Hf", 0.0217, 0.2087, 0.45], ["Hf", 0.2688, 0.1514, 0.2703], ["O", 0.727, 0.6904, 0.69], ["O", 0.2565, 0.4597, 0.5389], ["O", 0.9383, 0.2788, 0.3089], ["O", 0.0964, 0.9364, 0.4964], ["Hf", 0.5414, 0.6508, 0.66], ["Hf", 0.9981, 0.1851, 0.6523], ["O", 0.3922, 0.8889, 0.6045], ["Hf", 0.5325, 0.3661, 0.4341], ["O", 0.951, 0.8766, 0.3209], ["Hf", 0.519, 0.551, 0.3469], ["O", 0.4075, 0.0066, 0.7199], ["O", 0.0164, 0.8889, 0.7134], ["O", 0.6334, 0.3516, 0.224], ["O", 0.7683, 0.184, 0.3768], ["O", 0.6738, 0.4016, 0.6878], ["O", 0.6304, 0.2053, 0.6031], ["P", 0.7191, 0.7374, 0.5492], ["O", 0.2026, 0.9979, 0.3326], ["O", 0.6946, 0.2018, 0.2926], ["O", 0.5072, 0.8672, 0.4631], ["O", 0.1517, 0.6911, 0.4091], ["O", 0.8695, 0.4201, 0.5489], ["O", 0.8275, 0.9191, 0.7636], ["O", 0.5352, 0.5408, 0.4202], ["O", 0.4402, 0.1907, 0.3078], ["O", 0.5977, 0.9963, 0.7663], ["O", 0.7862, 0.6183, 0.7858], ["O", 0.2392, 0.1037, 0.7659], ["P", 0.8335, 0.6317, 0.4397], ["Hf", 0.4983, 0.9198, 0.5348], ["O", 0.7409, 0.6198, 0.5361], ["O", 0.7707, 0.0309, 0.3112], ["O", 0.3952, 0.5971, 0.47], ["Hf", 0.6543, 0.5156, 0.7352], ["O", 0.0868, 0.3913, 0.6448], ["P", 0.2179, 0.4964, 0.6686], ["Hf", 0.9096, 0.6048, 0.5558], ["Hf", 0.5923, 0.745, 0.4352], ["O", 0.4347, 0.6782, 0.3821], ["Hf", 0.3516, 0.8252, 0.6752], ["O", 0.3603, 0.098, 0.634], ["Hf", 0.8289, 0.9357, 0.3573], ["O", 0.1453, 0.2092, 0.289], ["O", 0.8505, 0.9766, 0.6563], ["O", 0.8495, 0.2041, 0.6077], ["O", 0.1614, 0.1906, 0.4905], ["Hf", 0.0258, 0.6094, 0.3503], ["Hf", 0.2163, 0.9855, 0.8243], ["O", 0.0832, 0.7583, 0.3024], ["O", 0.4869, 0.5244, 0.7175], ["O", 0.5876, 0.4119, 0.36], ["O", 0.9221, 0.3026, 0.4646], ["Hf", 0.8324, 0.2379, 0.5272], ["O", 0.206, 0.6214, 0.4882], ["P", 0.0825, 0.8923, 0.3015], ["O", 0.1173, 0.2069, 0.5915], ["O", 0.4669, 0.3858, 0.6019], ["O", 0.6689, 0.0878, 0.6727], ["Hf", 0.3243, 0.345, 0.7493], ["O", 0.1581, 0.2723, 0.7932], ["O", 0.3938, 0.2592, 0.6992], ["Hf", 0.9309, 0.8056, 0.7791], ["O", 0.344, 0.5316, 0.637], ["Hf", 0.2549, 0.5833, 0.4111], ["O", 0.5045, 0.3799, 0.7866], ["O", 0.1315, 0.1588, 0.6955], ["O", 0.3263, 0.4351, 0.333], ["O", 0.9193, 0.1113, 0.5163], ["O", 0.026, 0.9797, 0.8205], ["O", 0.6524, 0.7765, 0.5098], ["O", 0.5453, 0.8141, 0.6827], ["O", 0.8909, 0.6316, 0.3888], ["Hf", 0.2842, 0.1062, 0.4776], ["Hf", 0.033, 0.1034, 0.7637], ["Hf", 0.3839, 0.0762, 0.3747], ["O", 0.7341, 0.9496, 0.4175], ["O", 0.7304, 0.4862, 0.4531], ["O", 0.2629, 0.1147, 0.5538], ["Hf", 0.9036, 0.8246, 0.6496], ["O", 0.2569, 0.0566, 0.8908], ["Hf", 0.7295, 0.9768, 0.7182], ["O", 0.0913, 0.8005, 0.8036], ["O", 0.1218, 0.9561, 0.2503], ["O", 0.8566, 0.4651, 0.3106], ["O", 0.1665, 0.3778, 0.4163], ["O", 0.6487, 0.1082, 0.5007], ["Hf", 0.0387, 0.0379, 0.5462], ["O", 0.2603, 0.9546, 0.4295], ["H", 0.5992, 0.5375, 0.2471], ["H", 0.8886, 0.4062, 0.2974], ["H", 0.6632, 0.2948, 0.209], ["H", 0.4602, 0.2821, 0.2081], ["H", 0.5206, 0.4124, 0.8197], ["H", 0.2672, 0.4705, 0.8158], ["H", 0.3704, 0.5962, 0.7871], ["H", 0.1988, 0.0759, 0.9103]]}, "structure_after_r2scan": {"lattice_angstrom": [[11.424, 0.0, 0.0], [-5.712, 9.894, 0.0], [0.0, 0.0, 27.415]], "sites_fractional": [["W", 0.1173, 0.6727, 0.0582], ["Se", 0.785, 0.3402, 0.997], ["Se", 0.7839, 0.3384, 0.1185], ["W", 0.2844, 0.0056, 0.0579], ["Se", 0.9506, 0.6729, 0.9974], ["Se", 0.9506, 0.6721, 0.1196], ["W", 0.1178, 0.1741, 0.0585], ["Se", 0.7844, 0.8391, 0.9973], ["Se", 0.7835, 0.8392, 0.1193], ["W", 0.284, 0.5059, 0.0578], ["Se", 0.9511, 0.1727, 0.9972], ["Se", 0.9506, 0.1728, 0.1192], ["W", 0.4507, 0.8394, 0.0578], ["Se", 0.1174, 0.5063, 0.9971], ["Se", 0.1177, 0.5059, 0.1189], ["W", 0.4503, 0.339, 0.058], ["Se", 0.1159, 0.0059, 0.9985], ["Se", 0.1183, 0.0067, 0.1191], ["W", 0.6174, 0.6729, 0.058], ["Se", 0.284, 0.3391, 0.9969], ["Se", 0.2847, 0.3406, 0.1191], ["W", 0.7844, 0.0059, 0.0581], ["Se", 0.4509, 0.6727, 0.997], ["Se", 0.4504, 0.6728, 0.1188], ["W", 0.6179, 0.1722, 0.0573], ["Se", 0.2836, 0.8389, 0.9969], ["Se", 0.2843, 0.8393, 0.119], ["W", 0.7841, 0.5063, 0.0582], ["Se", 0.4506, 0.1725, 0.9967], ["Se", 0.4521, 0.1716, 0.1178], ["W", 0.9499, 0.8384, 0.0587], ["Se", 0.6174, 0.506, 0.9972], ["Se", 0.6168, 0.5061, 0.119], ["W", 0.9512, 0.3393, 0.058], ["Se", 0.6179, 0.0053, 0.9967], ["Se", 0.6174, 0.0061, 0.1187], ["P", 0.8018, 0.1785, 0.3178], ["P", 0.3217, 0.5982, 0.5128], ["O", 0.3757, 0.7961, 0.7514], ["Hf", 0.5317, 0.2816, 0.6452], ["O", 0.406, 0.9842, 0.8108], ["O", 0.2144, 0.8613, 0.6609], ["O", 0.0142, 0.1286, 0.3749], ["P", 0.4548, 0.9464, 0.7652], ["O", 0.1246, 0.7449, 0.5525], ["Hf", 0.6565, 0.0885, 0.4298], ["O", 0.3473, 0.9444, 0.5172], ["Hf", 0.2504, 0.9339, 0.5866], ["O", 0.6735, 0.0148, 0.5819], ["Hf", 0.1242, 0.3196, 0.3417], ["O", 0.9151, 0.15, 0.722], ["Hf", 0.3262, 0.3216, 0.5598], ["O", 0.4043, 0.7152, 0.5469], ["O", 0.2459, 0.4442, 0.7183], ["O", 0.57, 0.209, 0.4232], ["O", 0.8715, 0.8529, 0.5613], ["O", 0.6914, 0.7594, 0.3594], ["O", 0.5794, 0.5107, 0.2828], ["O", 0.3555, 0.2151, 0.4099], ["Hf", 0.1764, 0.7949, 0.4759], ["Hf", 0.6491, 0.3647, 0.299], ["O", 0.3667, 0.5105, 0.8058], ["O", 0.3845, 0.2546, 0.2123], ["O", 0.2375, 0.6302, 0.6708], ["O", 0.9074, 0.6587, 0.6204], ["O", 0.1337, 0.5124, 0.343], ["O", 0.9659, 0.6639, 0.4777], ["Hf", 0.2465, 0.0456, 0.6928], ["O", 0.0861, 0.9557, 0.6115], ["O", 0.4252, 0.3175, 0.4979], ["O", 0.658, 0.7009, 0.5987], ["P", 0.7022, 0.1212, 0.6222], ["O", 0.8095, 0.7432, 0.4437], ["O", 0.5201, 0.9982, 0.3768], ["Hf", 0.9895, 0.1799, 0.4447], ["Hf", 0.2922, 0.161, 0.2704], ["O", 0.7411, 0.6836, 0.6923], ["O", 0.2714, 0.461, 0.5373], ["O", 0.9483, 0.2777, 0.3012], ["O", 0.1068, 0.9292, 0.4974], ["Hf", 0.5541, 0.6398, 0.661], ["Hf", 0.0084, 0.1823, 0.652], ["O", 0.4115, 0.8997, 0.6044], ["Hf", 0.5425, 0.3752, 0.4343], ["O", 0.9692, 0.8878, 0.3206], ["Hf", 0.528, 0.5663, 0.3507], ["O", 0.418, 0.0084, 0.7191], ["O", 0.0268, 0.8898, 0.7111], ["O", 0.655, 0.3793, 0.2261], ["O", 0.7964, 0.1945, 0.3731], ["O", 0.6815, 0.3943, 0.6907], ["O", 0.6421, 0.2085, 0.6056], ["P", 0.7317, 0.7284, 0.5494], ["O", 0.223, 0.0015, 0.3323], ["O", 0.7032, 0.2108, 0.292], ["O", 0.5503, 0.8909, 0.4647], ["O", 0.1739, 0.6957, 0.4068], ["O", 0.8884, 0.4158, 0.5481], ["O", 0.8319, 0.9095, 0.7622], ["O", 0.5563, 0.5564, 0.4229], ["O", 0.4595, 0.1965, 0.3089], ["O", 0.6064, 0.9926, 0.7657], ["O", 0.7978, 0.6122, 0.7879], ["O", 0.2457, 0.1001, 0.7657], ["P", 0.8485, 0.6352, 0.4407], ["Hf", 0.5089, 0.9246, 0.5345], ["O", 0.7527, 0.6103, 0.5369], ["O", 0.7747, 0.0321, 0.3077], ["O", 0.4036, 0.6029, 0.4676], ["Hf", 0.6639, 0.5081, 0.7385], ["O", 0.1008, 0.3886, 0.646], ["P", 0.2337, 0.4945, 0.6683], ["Hf", 0.9265, 0.6007, 0.5556], ["Hf", 0.6165, 0.7614, 0.4368], ["O", 0.4586, 0.6996, 0.384], ["Hf", 0.3665, 0.8285, 0.6737], ["O", 0.3654, 0.1015, 0.6319], ["Hf", 0.8442, 0.9459, 0.3538], ["O", 0.1949, 0.2458, 0.2923], ["O", 0.8586, 0.9722, 0.6544], ["O", 0.8581, 0.2097, 0.6163], ["O", 0.1381, 0.1632, 0.4811], ["Hf", 0.0415, 0.6189, 0.3499], ["Hf", 0.2208, 0.9773, 0.8234], ["O", 0.0955, 0.765, 0.3005], ["O", 0.4988, 0.5181, 0.7195], ["O", 0.5952, 0.4253, 0.3608], ["O", 0.861, 0.2467, 0.461], ["Hf", 0.8218, 0.2231, 0.5319], ["O", 0.2092, 0.6159, 0.4874], ["P", 0.1005, 0.902, 0.301], ["O", 0.1272, 0.2054, 0.5909], ["O", 0.4843, 0.3894, 0.6029], ["O", 0.6585, 0.068, 0.6726], ["Hf", 0.3315, 0.3393, 0.7508], ["O", 0.1629, 0.2662, 0.7929], ["O", 0.4009, 0.2552, 0.6999], ["Hf", 0.9392, 0.7985, 0.7762], ["O", 0.3569, 0.5192, 0.6364], ["Hf", 0.2692, 0.5765, 0.4062], ["O", 0.5108, 0.3715, 0.7885], ["O", 0.1416, 0.1597, 0.6958], ["O", 0.3247, 0.4585, 0.3557], ["O", 0.9217, 0.1144, 0.5214], ["O", 0.0311, 0.9698, 0.8183], ["O", 0.6547, 0.7601, 0.512], ["O", 0.5556, 0.8023, 0.6824], ["O", 0.9096, 0.6417, 0.3899], ["Hf", 0.2816, 0.1094, 0.4743], ["Hf", 0.039, 0.0975, 0.7632], ["Hf", 0.408, 0.0816, 0.3756], ["O", 0.7848, 0.9746, 0.4212], ["O", 0.7434, 0.4887, 0.4519], ["O", 0.2686, 0.1186, 0.5505], ["Hf", 0.9109, 0.8197, 0.6478], ["O", 0.252, 0.0324, 0.8909], ["Hf", 0.7362, 0.9679, 0.7173], ["O", 0.1021, 0.7959, 0.7986], ["O", 0.137, 0.9698, 0.2506], ["O", 0.8653, 0.4741, 0.3121], ["O", 0.126, 0.3639, 0.4186], ["O", 0.6332, 0.1188, 0.5056], ["Hf", 0.045, 0.037, 0.5444], ["O", 0.2776, 0.9603, 0.4295], ["H", 0.5805, 0.5341, 0.249], ["H", 0.897, 0.4211, 0.2944], ["H", 0.7005, 0.3414, 0.2078], ["H", 0.482, 0.2982, 0.2064], ["H", 0.5246, 0.3906, 0.8229], ["H", 0.2726, 0.4684, 0.8158], ["H", 0.3838, 0.5913, 0.7882], ["H", 0.2009, 0.032, 0.9187]]}, "definitions": "The barrier for holes is the channel's valence edge less the insulator's, and that for electrons is the insulator's conduction edge less the channel's. By our own rule, the glass's valence edge passes over one filled level for every 20 anions, which in oxides usually puts it 0.2 to 0.7 eV under the highest, and with nitrogen can put it further. Its conduction edge passes over up to as many empty levels that are spread over fewer than ten atoms.", "run_times": ["r²SCAN and HSE06 on the channel in our DFT code, 2 runs (3 to 12 atoms): 24 to 45 s each on 16 vCPUs (AMD EPYC, Intel Xeon).", "melt, quench and vibrations of the glass with PET-MAD, 6 runs (93 atoms): 1,009 to 1,897 s each on 4 vCPUs (AMD EPYC, Intel Xeon).", "r²SCAN relaxation of the glass in our DFT code, 6 runs (93 atoms): 113 to 845 s each on 16 vCPUs (AMD EPYC).", "levels of the glass in our DFT code, once with HSE06 and twice with dielectric-dependent PBE0, 6 runs (93 atoms): 370 to 1,429 s each on 16 vCPUs (AMD EPYC, Intel Xeon).", "melt and quench of the film with PET-MAD, 16 runs (136 atoms): 2,160 to 2,617 s each on 4 vCPUs (AMD EPYC).", "relaxation of the sheet on the film with PET-MAD and D3, 16 runs (172 atoms): 290 to 881 s each on 4 vCPUs (AMD EPYC, Intel Xeon).", "r²SCAN+rVV10 relaxation of the stack in our DFT code, 16 runs (172 atoms): 101 to 336 s each on 16 vCPUs (AMD EPYC, Intel Xeon)."]}